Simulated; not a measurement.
{"formula": "Fe5IrAl6", "space_group": "Cmmm", "property": "plasma frequency and Fermi velocity", "method": {"name": "r²SCAN", "program": "The DFT code and BoltzTraP2 26.3.1", "known_error": "In our tests on 28 metals, its plasma frequencies missed the measured ones by 13% in the median and were mostly too high, most of all in the magnets Fe and FeSn, at 1.7 and 2.6 times the measured."}, "notes": ["BoltzTraP2 interpolated the bands from 335 irreducible k-points. The sums over the Fermi surface are at 300 K, without spin–orbit coupling. The plasma frequency is Drude's, unscreened. All electrons are taken to have one mean free path λ, which isn't calculated. Correlations that make electrons heavier are left out.", "These are the figures of the magnetic order that is given, and can change much with that order.", "The remaining notes are on the crystal's structure and ground state.", "r²SCAN puts the magnetic metals Cr, Fe and Co too low in energy beside many of their compounds, so one that has been made can seem unstable, most of all where that element is among its competing phases.", "r²SCAN can give a metal moments that are too large, or that the real one lacks, and can choose the wrong order."], "values": {"plasma_frequency_eV": 2.63, "rms_fermi_velocity_1e5_m_per_s": 3.26, "resistivity_times_mean_free_path_1e-16_ohm_m2": 28.3, "lowest_plasma_frequency_eV": 2.17, "highest_plasma_frequency_eV": 2.97, "resistivity_times_mean_free_path_along_best_axis_1e-16_ohm_m2": 23.4, "resistivity_times_mean_free_path_along_worst_axis_1e-16_ohm_m2": 33.9}, "structure": {"cell": {"a": 3.935, "b": 11.798, "c": 6.581}, "sites": [["Fe", "2a", 0, 0, 0], ["Fe", "4i", 0, 0.3347, 0], ["Fe", "4j", 0, 0.3323, 0.5], ["Ir", "2d", 0, 0, 0.5], ["Al", "4l", 0, 0.5, 0.2501], ["Al", "8n", 0, 0.1686, 0.2488]], "relaxed_in": "r²SCAN", "starting_structure": "a calculated one from the Alexandria database"}, "ground_state": {"method": "r²SCAN", "program": "dft", "energy_above_hull_meV_per_atom": 48, "magnetic_order": "antiferromagnetic"}, "notes_on_the_results": {"notes": ["The plasma frequency is 2.97 eV along c, 2.68 along a and 2.17 along b, with a root mean square of 2.63. On their own k-mesh, these sums have 0.32 states per eV and atom at the Fermi level.", "The resistivity times λ is 23.4 × 10⁻¹⁶ Ω m² along a, 29.8 along c and 33.9 along b, with a harmonic mean of 28.3."]}, "run_times": {"this_property": ["r²SCAN single point with band energies, 5 runs (24 atoms, 270 k-points, spin-polarised): from 29 s (bands at 54 k-points) to 67 s (bands at 320 k-points) on 16 vCPUs (AMD EPYC), summing to 4.5 min.", "BoltzTraP2, band interpolation and Boltzmann transport, 3 runs (24 atoms, 22 bands): from 5 s (54 irreducible k-points) to 6 s (335 irreducible k-points) on 4 vCPUs (AMD EPYC), summing to 17 s.", "Together these used 73 vCPU-minutes."]}}